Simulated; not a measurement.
{"formula": "K2CrP2S7", "space_group": "C2/m", "property": "band gap", "method": {"name": "HSE06, without phonons or spin–orbit coupling", "program": "dft", "known_error": "In our tests on 44 magnetic insulators of 3d metals, HSE06 missed the measured gap, mostly an edge of absorption, by 0.7 eV on average, and was usually too wide."}, "notes": ["Whether the gap is direct is judged in the zone of the magnetic cell, which is twice as large as the crystal's primitive cell and folds its bands.", "HSE06 can open a false gap in a magnetic chalcogenide, pnictide or intermetallic compound of V, Cr, Fe, Co or Ni that is really a metal, or make a real gap far too wide: in one of our tests three times the measured one.", "The remaining notes are on the crystal's structure and ground state.", "r²SCAN+rVV10 can choose the wrong magnetic order, or give one to a crystal that really has none."], "structure": {"cell": {"a": 14.263, "b": 10.22, "c": 8.447, "beta": 109.52}, "sites": [["K", "8j", 0.1695, 0.2236, 0.6657], ["Cr", "4g", 0, 0.3221, 0], ["P", "4i", 0.0593, 0, 0.9409], ["P", "4i", 0.3916, 0, 0.6875], ["S", "4i", 0.0064, 0, 0.6925], ["S", "4i", 0.2658, 0, 0.4927], ["S", "4i", 0.3748, 0, 0.9286], ["S", "8j", 0.03, 0.3309, 0.2967], ["S", "8j", 0.136, 0.1676, 0.0387]], "relaxed_in": "r²SCAN+rVV10", "starting_structure": "a guess, made by putting other elements into another crystal's structure, and relaxing or resizing it with learned potentials"}, "values": {"band_gap_eV": 2.49, "gap_type": "indirect", "least_direct_gap_eV": 2.52}, "ground_state": {"method": "r²SCAN+rVV10", "program": "dft", "energy_above_hull_meV_per_atom": 0, "band_gap_eV": 1.68, "magnetic_order": "antiferromagnetic"}, "run_times": {"this_property": ["HSE06 single point with band energies (48 atoms, 4 k-points, bands at 8 k-points, spin-polarised): 2.5 min on 32 vCPUs (Intel Xeon)."]}}